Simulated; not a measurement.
{"formula": "InAl3P4", "space_group": "P-43m", "property": "a dopant's or impurity's charge states, levels and formation energy", "of": {"defect": "Co on In's site"}, "series": ["Guests on In's site in InAl3P4 (P-43m)", "Co on In's site in different crystals"], "results": {"r²SCAN": {"method": {"name": "r²SCAN supercell at one k-point, searched from several starting structures in PBEsol, corrected for its size, and set against HSE06's band edges, with the energies of the states that are stable or nearly so from a larger supercell of 96 atoms", "program": "VASP 6.6.1 for the supercells and the alignment of the band edges, and our DFT code for the host's permittivities, gap in HSE06 and competing phases, with our own scripts for the search, the relaxations and the size correction", "known_error": "As it's run here, against 45 measured levels of 3d metals on a site (19 in Si or Ge), this method was 0.21 eV off on average, or 17% of the gap (101% at worst), and mostly too high, where guessing mid-gap is 24% off. Any that it didn't find in the gap (8) count as at its edge. That missed our pass mark, since it often mistook the change from one guest to another. As it's run here, 30 levels of 3d metals were 0.19 eV from measured ones on average, or 22% of their mean depth, and mostly too high. Any that it didn't find in the gap (1) count as at its edge. The tests of the method as it's run here weren't blind: the calculation, and our rules for which values count, were refined after results on those cases had been seen, though nothing was fitted to them. With earlier builds and no larger supercell, a blind test passed our mark on 28 levels of Ti to Cu, nearly all in tetrahedral semiconductors, whose depths were 0.18 eV from measured ones on average (21% of the mean depth), though both in gaps of over 3.5 eV were 0.8 eV too high. Formation energies were checked only for 8 interstitial 3d metals in Si, and were 0.43 eV (16%) from measured ones on average, and mostly too low.", "formation_energies": "They are VASP's, all lowered by 0.04 eV, which is our DFT code's difference from it on single points at a charge of −1, each with its own elements. That is because VASP's PAW files here are lighter."}, "values": {"host_band_gap_in_HSE06_eV": 2.4, "stable_charges": [1, 0, -1], "transition_levels": [{"charges": "+1/0", "above_valence_band_eV": 0.39, "below_conduction_band_eV": 2.02}, {"charges": "0/-1", "above_valence_band_eV": 0.67, "below_conduction_band_eV": 1.73}], "formation_energy_with_fermi_level_at_valence_band_top_eV": {"+2": 1.76, "+1": 1.69, "0": 2.07, "-1": 2.74, "-2": 5.25}, "formation_energy_with_fermi_level_in_mid_gap_eV": 1.54, "growth_for_these_energies": {"favours_the_defect": "most", "chemical_potentials_from_elements_at_0_K_eV": {"Co": -0.53, "In": -0.24}, "in_equilibrium_with": ["the phases into which the crystal would decompose, in its place", "solid InP from the Materials Project", "solid CoP from the Materials Project"]}, "unpaired_electrons": {"+1": 1, "0": null, "-1": 3}, "capture_of_a_carrier": {"charge_before": 0, "captures": "electron", "zero_phonon_line_eV": 1.73, "relaxation_energy_eV": 0.24, "mean_phonon_energy_meV": 37, "huang_rhys_factor": 6.5, "classical_barrier_to_nonradiative_capture_eV": 2.34, "emission_peak_if_radiative_eV": 1.49, "emission_width_at_300_K_eV": 0.28}}, "bader_charges": {"method": "Bader's partition of r²SCAN's density in our DFT code, on VASP's structures and spins, in units of e. They are usually much smaller than formal charges.", "by_the_cell's_charge": {"+1": {"guest": 0.46, "atom_that_it_replaces": 0.95, "nearest_neighbours": [{"element": "P", "count": 4, "mean_charge": -1.6, "in_the_perfect_crystal": -1.89}]}, "0": {"guest": 0.58, "atom_that_it_replaces": 0.95, "nearest_neighbours": [{"element": "P", "count": 4, "mean_charge": -1.78, "in_the_perfect_crystal": -1.89}]}, "−1": {"guest": 0.63, "atom_that_it_replaces": 0.95, "nearest_neighbours": [{"element": "P", "count": 4, "mean_charge": -1.93, "in_the_perfect_crystal": -1.89}]}}}, "second_code": {"method": "Our DFT code repeated the stable states in r²SCAN as single points on VASP's structures and spins, with its own PAW files and its own energies of the elements. It then searched each for a lower electronic state, with the spin free and the atoms held. The structures, the band edges, any change in a larger supercell and any hydrogen-like estimate are taken from the first calculation, so those aren't checked.", "levels_above_valence_band": {"(+1/0)": {"VASP_eV": 0.39, "dft_eV": 0.38, "difference_as_percent_of_the_gap": -0.3}, "(0/−1)": {"VASP_eV": 0.67, "dft_eV": 0.66, "difference_as_percent_of_the_gap": -0.6}}, "formation_energy_from_the_elements_in_mid_gap": {"VASP_eV": 1.3, "dft_eV": 1.26, "difference_as_percent": -2.8}, "search_by_charge": {"+1": "It found no state more than 0.05 eV lower.", "0": "It found no state more than 0.05 eV lower.", "−1": "It found no state more than 0.05 eV lower."}}}, "HSE06": {"method": {"name": "HSE06 supercell at one k-point, with the atoms relaxed from where r²SCAN left them after a search in PBEsol, and corrected for its size, with r²SCAN's changes of energy in a larger supercell of 96 atoms", "program": "Our DFT code, after the semilocal runs in VASP 6.6.1, with our own scripts for the search, the relaxations and the size correction", "known_error": "As it's run here, against 45 measured levels of 3d metals on a site (19 in Si or Ge), this method was 0.18 eV off on average, or 16% of the gap (101% at worst), where guessing mid-gap is 24% off. Any that it didn't find in the gap (7) count as at its edge. That missed our pass mark, since it often mistook the change from one guest to another. As it's run here, 30 levels of 3d metals were 0.18 eV from measured ones on average, or 21% of their mean depth. Any that it didn't find in the gap (5) count as at its edge. The tests of the method as it's run here weren't blind: the calculation, and our rules for which values count, were refined after results on those cases had been seen, though nothing was fitted to them."}, "values": {"host_band_gap_eV": 2.4, "stable_charges": [1, 0, -1], "transition_levels": [{"charges": "+1/0", "above_valence_band_eV": 0.06, "below_conduction_band_eV": 2.34}, {"charges": "0/-1", "above_valence_band_eV": 0.3, "below_conduction_band_eV": 2.1}], "capture_of_a_carrier": {"charge_before": 0, "captures": "electron", "zero_phonon_line_eV": 2.1, "relaxation_energy_eV": 0.21, "mean_phonon_energy_meV": 36, "huang_rhys_factor": 5.9, "classical_barrier_to_nonradiative_capture_eV": 4.22, "emission_peak_if_radiative_eV": 1.89, "emission_width_at_300_K_eV": 0.26}}}, "DD-RSH-CAM": {"method": {"name": "DD-RSH-CAM supercell at one k-point, with the atoms relaxed from where r²SCAN left them after a search in PBEsol, and corrected for its size, with r²SCAN's changes of energy in a larger supercell of 96 atoms", "program": "Our DFT code, after the semilocal runs in VASP 6.6.1, with our own scripts for the search, the relaxations and the size correction", "known_error": "As it's run here, against 42 measured levels of 3d metals on a site (19 in Si or Ge), this method was 0.23 eV off on average, or 19% of the gap (89% at worst), where guessing mid-gap is 24% off. Any that it didn't find in the gap (7) count as at its edge. That missed our pass mark, since it often mistook the change from one guest to another. It gave no value for 3 more. As it's run here, 27 levels of 3d metals were 0.44 eV from measured ones on average, or 51% of their mean depth. We count that as a miss. Any that it didn't find in the gap (7) count as at its edge. It gave no value for 3 more, which may be the harder ones. The tests of the method as it's run here weren't blind: the calculation, and our rules for which values count, were refined after results on those cases had been seen, though nothing was fitted to them."}, "values": {"stable_charges": null, "transition_levels": null}}}, "agreement": "The functionals r²SCAN and HSE06 agree that this defect can turn positive (a donor level) or negative (an acceptor level), and that it is stable at a charge of +1, 0 and −1. A level counts here however deep it is, and needn't dope the crystal. The defect has no settled list of charges in DD-RSH-CAM. Of the levels that can be compared, (0/−1) differs most: r²SCAN and HSE06 put it 28% and 12% of the way up their gaps, and differ by 16% of the gap. Levels that aren't settled in DD-RSH-CAM are left out of this comparison, and may differ more. These results aren't independent: the hybrids start from r²SCAN's structures and spins, or from each other's, and try no other charge, and r²SCAN takes HSE06's band edges.", "formation_energy_from_the_elements_in_mid_gap": {"about": "The guest comes from its element at 0 K, and any atom that it replaces returns to its own, so no compound limits their chemical potentials. The Fermi level is in the middle of HSE06's gap, and each method has its own lowest charge there. The elements have r²SCAN's structures and magnetic orders in each method, but for weak moments and moves worth under 0.05 eV, and any change that r²SCAN found in a larger supercell is added in each. Unless it's noted otherwise, the r²SCAN and rev-vdW-DF2 values are VASP's, shifted by our DFT code's difference from it on single points in r²SCAN. The HSE06 value comes from the same code and supercells as its levels, with no dispersion forces. The rev-vdW-DF2 value comes from single points in VASP on r²SCAN's structures and spins, at each charge within 0.5 eV of the lowest in r²SCAN. HSE06's and rev-vdW-DF2's formation energies haven't been checked against measurements. HSE06's value rests on elemental Co, and a hybrid is poorly suited to a magnetic metal.", "r²SCAN": {"program": "VASP, shifted towards our DFT code", "charge": -1, "energy_eV": 1.26}, "HSE06": {"program": "our DFT code", "charge": -1, "energy_eV": 0.4, "by_charge_with_fermi_level_at_valence_band_top_eV": {"+1": 1.24, "0": 1.3, "−1": 1.6}}, "rev-vdW-DF2": {"program": "VASP, shifted towards our DFT code", "charge": -1, "energy_eV": 1.35}, "agreement": {"on_the_sign": "they agree", "spread_eV": 0.95, "spread_as_percent_of_the_mean_size": 95}}, "explaining_quantities": {"about": "These are for the first supercell, and the charges that came out stable, except those whose energy is only an estimate. Each functional relaxes from the last one's structure, and stops once it's predicted to gain under 8 meV more (16 in r²SCAN, after its first step), so distances may be a few hundredths of an Å off its own minimum, or still the last one's. One k-point can split bonds that should be equal, by as much as 6% for a soft centre in a narrow gap, and so a splitting of that size doesn't show a real distortion. A guest's move off its site may be false too. Orbitals are Kohn–Sham ones at the supercell's one k-point, which misses the band edges, and count from that functional's own valence-band top with no correction for the cell's charge, so they aren't transition levels. The nearest atoms needn't all be bonded.", "host_band_edges_on_r²SCAN's_structure_with_the_mean_potentials_aligned": {"r²SCAN": {"valence_band_top_eV": 0.0, "conduction_band_bottom_eV": 2.06}, "HSE06": {"valence_band_top_eV": -0.28, "conduction_band_bottom_eV": 2.12}}, "host_static_permittivity_in_r²SCAN_principal_values": [10.2, 10.2, 10.2], "r²SCAN": {"moments_and_shares": "within VASP's atomic spheres", "nearest_atoms_of_the_replaced_atom_Å": {"P": [2.52, 2.52, 2.52, 2.52]}, "by_charge": {"+1": {"nearest_atoms_Å": {"P": [2.22, 2.22, 2.23, 2.23]}, "guest_off_its_site_Å": 0.05, "largest_move_of_a_host_atom_Å": 0.33, "the_cell's_moment_μB": 1, "moment_on_the_guest_μB": 1.06, "highest_filled_orbital": {"eV": -0.13, "percent_on_the_guest": 36}, "lowest_empty_orbital": {"eV": 0.32, "percent_on_the_guest": 46}}, "0": {"is_settled": false, "nearest_atoms_Å": {"P": [2.29, 2.29, 2.29, 2.29]}, "guest_off_its_site_Å": 0.01, "largest_move_of_a_host_atom_Å": 0.26, "the_cell's_moment_μB": 2, "moment_on_the_guest_μB": 1.77, "highest_filled_orbital": {"eV": 0.01, "percent_on_the_guest": 33}, "lowest_empty_orbital": {"eV": 0.36, "percent_on_the_guest": 42}}, "-1": {"nearest_atoms_Å": {"P": [2.31, 2.31, 2.31, 2.31]}, "guest_off_its_site_Å": 0.0, "largest_move_of_a_host_atom_Å": 0.21, "the_cell's_moment_μB": 3, "moment_on_the_guest_μB": 2.22, "highest_filled_orbital": {"eV": 0.2, "percent_on_the_guest": 36}, "lowest_empty_orbital": {"eV": 1.95, "percent_on_the_guest": 83}}}}, "HSE06": {"moments_and_shares": "Hirshfeld's and Voronoi's, in our DFT code", "nearest_atoms_of_the_replaced_atom_Å": {"P": [2.52, 2.52, 2.52, 2.52]}, "by_charge": {"+1": {"nearest_atoms_Å": {"P": [2.33, 2.33, 2.35, 2.36]}, "guest_off_its_site_Å": 0.02, "largest_move_of_a_host_atom_Å": 0.21, "the_cell's_moment_μB": 1, "moment_on_the_guest_μB": 2.08, "highest_filled_orbital": {"eV": -0.35, "percent_on_the_guest": 7}, "lowest_empty_orbital": {"eV": 0.31, "percent_on_the_guest": 14}}, "0": {"nearest_atoms_Å": {"P": [2.35, 2.35, 2.35, 2.36]}, "guest_off_its_site_Å": 0.01, "largest_move_of_a_host_atom_Å": 0.19, "the_cell's_moment_μB": 2, "moment_on_the_guest_μB": 2.28, "highest_filled_orbital": {"eV": -0.17, "percent_on_the_guest": 10}, "lowest_empty_orbital": {"eV": 0.43, "percent_on_the_guest": 16}}, "-1": {"nearest_atoms_Å": {"P": [2.35, 2.35, 2.35, 2.35]}, "guest_off_its_site_Å": 0.01, "largest_move_of_a_host_atom_Å": 0.17, "the_cell's_moment_μB": 3, "moment_on_the_guest_μB": 2.51, "highest_filled_orbital": {"eV": -0.07, "percent_on_the_guest": 12}, "lowest_empty_orbital": {"eV": 2.8, "percent_on_the_guest": 24}}}}, "DD-RSH-CAM": {"moments_and_shares": "Hirshfeld's and Voronoi's, in our DFT code", "nearest_atoms_of_the_replaced_atom_Å": {"P": [2.52, 2.52, 2.52, 2.52]}, "by_charge": {"+1": {"is_settled": false, "nearest_atoms_Å": {"P": [2.4, 2.43, 2.47, 2.48]}, "guest_off_its_site_Å": 0.01, "largest_move_of_a_host_atom_Å": 0.13, "the_cell's_moment_μB": 1, "moment_on_the_guest_μB": 2.59, "highest_filled_orbital": {"eV": -0.38, "percent_on_the_guest": 6}, "lowest_empty_orbital": {"eV": 0.43, "percent_on_the_guest": 10}}, "0": {"is_settled": false, "nearest_atoms_Å": {"P": [2.41, 2.42, 2.43, 2.46]}, "guest_off_its_site_Å": 0.01, "largest_move_of_a_host_atom_Å": 0.11, "the_cell's_moment_μB": 2, "moment_on_the_guest_μB": 2.69, "highest_filled_orbital": {"eV": -0.24, "percent_on_the_guest": 7}, "lowest_empty_orbital": {"eV": 0.43, "percent_on_the_guest": 10}}, "-1": {"is_settled": false, "nearest_atoms_Å": {"P": [2.42, 2.42, 2.42, 2.42]}, "guest_off_its_site_Å": 0.0, "largest_move_of_a_host_atom_Å": 0.11, "the_cell's_moment_μB": 3, "moment_on_the_guest_μB": 2.79, "highest_filled_orbital": {"eV": -0.17, "percent_on_the_guest": 8}, "lowest_empty_orbital": {"eV": 3.05, "percent_on_the_guest": 3}}}}}, "structure": {"host": {"relaxed_in": "r²SCAN", "relaxed_by": "our DFT code", "cell": {"a": 5.579}, "sites": [["In", "1a", 0, 0, 0], ["Al", "3c", 0, 0.5, 0.5], ["P", "4e", 0.261, 0.261, 0.261]], "starting_structure": "an ordered model of a disordered alloy, made by putting other elements into a structure from the Materials Project or the Crystallography Open Database and relaxing it with the learned potential PET-OMat"}, "defect_in_r²SCAN": {"supercell_vectors_Å": [[-5.579, -5.579, 5.579], [-5.579, 5.579, 5.579], [-5.579, 0.0, -11.159]], "the_16_nearest_atoms_from_the_guest_by_charge_Å": {"+1": [["P", 1.29, 1.31, 1.25], ["P", -1.3, 1.32, -1.23], ["P", 1.37, -1.18, -1.3], ["P", -1.37, -1.17, 1.31], ["Al", -0.03, -2.65, -2.72], ["Al", 0.04, -2.65, 2.73], ["Al", -2.77, -2.67, -0.02], ["Al", 2.78, -2.68, 0.03], ["Al", -2.77, 0.01, -2.73], ["Al", 0.04, 2.78, -2.73], ["Al", 2.77, 0.01, 2.74], ["Al", -0.04, 2.78, 2.74], ["Al", 2.77, 2.8, -0.06], ["Al", -2.77, 2.8, 0.06], ["Al", 2.8, 0.09, -2.8], ["Al", -2.8, 0.1, 2.8]], "0, not settled": [["P", 1.35, 1.26, 1.36], ["P", -1.36, 1.26, -1.35], ["P", -1.36, -1.25, 1.35], ["P", 1.36, -1.26, -1.36], ["Al", 0.01, -2.71, 2.74], ["Al", 2.74, 2.71, -0.02], ["Al", -0.01, -2.71, -2.74], ["Al", 0.02, 2.7, -2.74], ["Al", 2.74, -2.71, 0.01], ["Al", -0.02, 2.7, 2.75], ["Al", -2.75, 2.71, 0.02], ["Al", -2.75, -2.71, -0.01], ["Al", 2.78, -0.01, 2.78], ["Al", -2.79, -0.01, -2.78], ["Al", 2.79, 0.01, -2.79], ["Al", -2.8, 0.01, 2.79]], "-1": [["P", 1.33, 1.33, 1.33], ["P", -1.33, 1.33, -1.33], ["P", 1.34, -1.33, -1.33], ["P", -1.34, -1.33, 1.33], ["Al", -0.01, 2.74, -2.74], ["Al", 0.01, 2.74, 2.74], ["Al", -2.74, 2.74, 0.0], ["Al", -2.74, 0.02, -2.74], ["Al", 2.74, 2.74, 0.0], ["Al", 2.74, 0.02, 2.74], ["Al", 0.02, -2.74, -2.74], ["Al", -0.02, -2.75, 2.74], ["Al", -2.74, -2.75, 0.02], ["Al", 2.75, -2.75, -0.02], ["Al", -2.74, -0.01, 2.76], ["Al", 2.75, -0.01, -2.75]]}}}, "notes": {"on all the methods": ["Charges from +2 to −4 were calculated, in a supercell of 48 atoms whose images lie 9.7 Å apart. There, at one mean-value k-point, away from Γ, VASP relaxed 54 defect structures with PBEsol, and then, with r²SCAN, the best at each charge that the defect held. A relaxation stops, often at its first step in the second functional, once it is predicted to gain under 4 meV more in the first or 8 meV in the second (16 after its first step), and that gain is counted. One that runs out of steps may have up to 50 meV left. The size correction (after Kumagai and Oba) uses a static permittivity of 10.2. Of the structures in PBEsol, 20 began from random distortions, at charges of +2, +1, 0, −1 and −2. Where PBEsol left other forms near the best there, the lowest few were relaxed in r²SCAN too. That stage found no clearly lower state that is counted.", "An electron that might trap itself beside it wasn't sought.", "Every value leaves out spin–orbit coupling, which in r²SCAN narrows the host's gap by 0.04 eV (2%).", "The host was relaxed with its symmetry kept. On a coarser k-mesh that both codes took, VASP's gap with the supercell's PAW files differs from our DFT code's in HSE06 by +0.001 eV (+0.1%), and in DD-RSH-CAM by +0.004 eV (+0.1%).", "DD-RSH-CAM's share of exact exchange comes from the electronic permittivity in r²SCAN, and wasn't made self-consistent. Fitted to the screening in the random-phase approximation on r²SCAN's bands, its inverse range is 1.23 Å⁻¹.", "The search can still miss a lower structure. In 91 settled defects of a random sample, twelve further random starting structures at each charge that they held lowered the least energy at some Fermi level by over 0.1 eV in 11, in r²SCAN's first supercell. The median of those falls was 0.4 eV (17% of the gap), and the largest 1.9 eV. Counting unstable charges too, 27 of 424 states fell by over 0.1 eV. This record's values include no such further random structures.", "To scale any error here, 0.1 eV is 4.2% of this crystal's gap in HSE06. The tests and other runs of ours that the methods' notes cite mostly used earlier builds of the programs."], "on r²SCAN": ["Aligned by the mean electrostatic potential, HSE06's valence-band top lies 0.28 eV below r²SCAN's, and its conduction-band bottom 0.06 eV above r²SCAN's, whose gap is 2.06 eV with the supercell's settings. Unless it is said below, a deep level stays put while those edges move, so its depth changes by that edge's shift.", "With r²SCAN, VASP also relaxed the states that are stable or nearly so in a larger supercell, of 96 atoms whose images lie 13.7 Å apart, and corrected them likewise. That changed their energies by −0.26 eV at +2, −0.18 eV at +1, −0.05 eV at 0, −0.04 eV at −1 and −0.09 eV at −2. The results include those changes, while the structures and the relaxation that follows a capture are the first cell's. Any other charge takes the change of the nearest one that was repeated. Counting from the valence-band top, the first cell alone gave (+1/0) at 0.25 eV; (0/−1) at 0.66 eV. A still larger cell might move (+1/0) by up to as much again, either way.", "At a charge of 0, with two unpaired electrons and 95% of the atoms' spin on one Co, it has 4 P at 2.29 Å, where In had 4 P at 2.52 Å. At a charge of −1, with three unpaired electrons and 90% of the atoms' spin on one Co, it has 4 P at 2.31 Å, where In had 4 P at 2.52 Å. At a charge of +1, with one unpaired electron and 84% of the atoms' spin on one Co, it has 4 P at 2.23 Å, where In had 4 P at 2.52 Å.", "These energies put the crystal 12 meV per atom above its competing phases of other formulas, which is within the functional's error, so it is taken as level with them, which narrows the chemical potentials' range or fixes them.", "At a charge of 0 the defect can capture an electron from the conduction-band bottom, which frees 1.73 eV. The atoms then move, by 1.7 amu^½ Å in mass-weighted distance, and give 0.24 eV to phonons, so the emission peaks at 1.49 eV. Of that relaxation, 0.06 eV is the correction for the cell's size, mostly for the ions' polarisation beyond it. The motion and its forces are only those within the cell. By the forces that set off that motion, the phonons' mean energy is 37 meV, and so the Huang–Rhys factor is 6.5. That makes the band 0.22 eV wide at half its height in the cold, and 0.28 eV at 300 K. The two states' parabolas cross 2.3 eV up, which is the classical barrier to capture without light. Any error in HSE06's gap passes into these energies. Stiff modes rule the phonons' mean energy, so the Huang–Rhys factor is a lower bound. This isn't the light of a transition within Co's own d or f shells, which wasn't calculated. In our tests of an earlier version of this method in GaN, emission peaks were 0.15 to 0.9 eV too low, or 4 to 26% of its gap.", "Where Co has a partly filled d or f shell, its levels are less sure, since r²SCAN misplaces such a shell. The spin isn't settled, since in the first supercell, with four unpaired electrons the charge of 0 lies only about 0.12 eV higher than with two.", "With the Fermi level at the valence-band top, the formation energy is 8.70 eV at a charge of −3 and 12.79 eV at −4. By these runs those charges are never stable, and in a larger cell the defect may not keep them.", "HSE06 often makes so wide a gap too narrow, by a few tenths of an eV or, in the widest, by over 2 eV, so levels may lie further from one edge or both than is given, and one just inside the true gap may be missed. The edges' error also passes into the formation energies of charged states, and of those with a shallow or localised carrier.", "The chemical potentials rest on energies at 0 K in r²SCAN, by our DFT code, of the elements, the host and any competing phases, each relaxed within its symmetry and searched for lower magnetic states in small cells. Those phases were picked from lists of known and predicted crystals by earlier calculations and learned potentials' estimates, so one may have been missed. Unmeasured cells that seem to be only the host with a little of the guest weren't counted.", "The formation energy depends only on the difference between the two chemical potentials, and other pairs may give the same.", "Only the nearest neighbours are listed, so longer bonds may be left out."], "on HSE06": ["Our DFT code then relaxed the perfect cell and ten of the defect's structures in HSE06, on the same lattice. The perfect cell's atoms moved by up to 0.01 Å, which gained 0.00 eV, and the defect's structures were given the same moves beforehand. The valence-band top and the gap of 2.40 eV are HSE06's by our DFT code for the crystal's own cell, whose atoms were relaxed likewise, but on a k-mesh and with its symmetry kept. That hardly changed the gap.", "At each structure's end our DFT code searched for a lower electronic state, with the net spin free. The atoms were held in that search, so it can miss a state that is lower only once they have moved. At a charge of +2 the state that counts is that search's, with opposed moments and no net spin, and lies 0.34 eV below the state with no net spin from which the search began, which is part of its gain on relaxing. At a charge of −4 it found a state 0.58 eV lower, with a net moment of 0.0 μB, which isn't counted, since a carrier is in a band or a wide orbital there, which gains too much by exchange with itself in so small a cell.", "With r²SCAN, VASP also relaxed the states that are stable or nearly so in a larger supercell, of 96 atoms whose images lie 13.7 Å apart, and corrected them likewise. That changed their energies by −0.26 eV at +2, −0.18 eV at +1, −0.05 eV at 0, −0.04 eV at −1 and −0.09 eV at −2. HSE06 wasn't run in that cell, and its energies at those charges are given the same changes. A still larger cell might move a level by up to as much again, either way. Any other charge takes the change of the nearest one that was repeated.", "As the Fermi level rises through the gap, the defect's charge goes from +1 to 0, then −1. (+1/0) lies 0.06 eV above the valence-band top and 2.34 eV below the conduction-band bottom. (0/−1) lies 0.30 eV above the valence-band top and 2.10 eV below the conduction-band bottom.", "Counting from the valence-band top, the study from r²SCAN's energies, in the same gap, has (+1/0) at 0.39 eV; (0/−1) at 0.67 eV.", "At a charge of 0, with two unpaired electrons and 85% of the atoms' spin on one Co, it has 4 P at 2.35 Å, where In had 4 P at 2.52 Å. At a charge of +1, with one unpaired electron and 65% of the atoms' spin on one Co, it has 4 P at 2.33 to 2.36 Å, where In had 4 P at 2.52 Å. At a charge of −1, with three unpaired electrons and 84% of the atoms' spin on one Co, it has 4 P at 2.35 Å, where In had 4 P at 2.52 Å.", "In HSE06 some of the charge is in a band at a charge of −3, so that state is left out.", "The defect's own relaxation in HSE06 gained 0.34 eV at +2, 0.20 eV at +1, 0.06 eV at 0, 0.08 eV at −1, 0.02 eV at −2 and 0.01 eV at −4.", "At a charge of 0 the defect can capture an electron from the conduction-band bottom, which frees 2.10 eV. The atoms then move, by 1.6 amu^½ Å in mass-weighted distance, and give 0.21 eV to phonons, so the emission peaks at 1.89 eV. Of that relaxation, 0.06 eV is the correction for the cell's size, mostly for the ions' polarisation beyond it. The motion and its forces are only those within the cell. By the forces that set off that motion, the phonons' mean energy is 36 meV, and so the Huang–Rhys factor is 5.9. That makes the band 0.21 eV wide at half its height in the cold, and 0.26 eV at 300 K. The two states' parabolas cross 4.2 eV up, which is the classical barrier to capture without light. Any error in HSE06's gap passes into these energies. Stiff modes rule the phonons' mean energy, so the Huang–Rhys factor is a lower bound. This isn't the light of a transition within Co's own d or f shells, which wasn't calculated. This hybrid's light, as it's calculated here, wasn't checked against measurement.", "Where Co has a partly filled d or f shell, its levels are less sure, since its starting structures and spins come from semilocal functionals, and a hybrid too can misplace such a shell.", "The level (+1/0) lies so near the valence-band top that the charge +1 may not be stable. HSE06 often makes so wide a gap too narrow, by a few tenths of an eV or, in the widest, by over 2 eV, so levels may lie further from one edge or both than is given, and one just inside the true gap may be missed.", "Only the nearest neighbours are listed, so longer bonds may be left out."], "on DD-RSH-CAM": ["Our DFT code then relaxed the perfect cell and ten of the defect's structures in DD-RSH-CAM, on the same lattice. The perfect cell's atoms hardly moved. The valence-band top and the gap of 2.55 eV are DD-RSH-CAM's by our DFT code for the crystal's own cell, whose atoms were relaxed likewise, but on a k-mesh and with its symmetry kept. That hardly changed the gap. DD-RSH-CAM's share of exact exchange falls from 100% at short range to 13% at long range, which is the inverse of the crystal's electronic permittivity, and is half way between at 0.4 Å.", "At each structure's end our DFT code searched for a lower electronic state, with the net spin free. The atoms were held in that search, so it can miss a state that is lower only once they have moved. At a charge of +2 the state that counts is that search's, with opposed moments and no net spin, and lies 3.07 eV below the state with no net spin from which the search began, which is part of its gain on relaxing.", "With r²SCAN, VASP also relaxed the states that are stable or nearly so in a larger supercell, of 96 atoms whose images lie 13.7 Å apart, and corrected them likewise. That changed their energies by −0.26 eV at +2, −0.18 eV at +1, −0.05 eV at 0, −0.04 eV at −1 and −0.09 eV at −2. DD-RSH-CAM wasn't run in that cell, and its energies at those charges are given the same changes. A still larger cell might move a level by up to as much again, either way. Any other charge takes the change of the nearest one that was repeated.", "Its levels in DD-RSH-CAM aren't settled, since at a charge of +1 a carrier has a wide orbital, which in so small a cell gains up to 0.2 eV too much by exchange with itself.", "Counting from the valence-band top, the study from r²SCAN's energies, in HSE06's gap of 2.4 eV, has (+1/0) at 0.39 eV; (0/−1) at 0.67 eV. That puts (+1/0) 2.02 eV and (0/−1) 1.73 eV below HSE06's conduction-band bottom.", "These further numbers aren't settled. By DD-RSH-CAM's own states, at +2, +1, 0, −1, −2, −3 and −4, (+1/0) lies 0.10 eV above the valence-band top, and (0/−1) lies 0.27 eV above the valence-band top. The energy of so spread a hole depends on the cell. At its one k-point, the perfect crystal's highest filled level lies 0.45 eV below the valence-band top, and the hole gains up to 0.23 eV by exchange with itself."]}, "run_times": ["HSE06 single point, with a search for lower states, in our DFT code, 2 runs (48 atoms): 119 to 192 s each on 8 vCPUs (AMD EPYC, Intel Xeon).", "HSE06 relaxation, with a search for lower states, in our DFT code, 11 runs (48 atoms): 158 to 2,960 s each on 8 vCPUs (AMD EPYC, Intel Xeon).", "HSE06 band edges of the host in our DFT code, 2 runs (8 atoms): 9 to 11 s each on 16 vCPUs (AMD EPYC).", "HSE06 relaxation of the host's own cell in our DFT code (8 atoms): 13 s on 8 vCPUs (AMD EPYC).", "DD-RSH-CAM single point, with a search for lower states, in our DFT code (48 atoms): 401 s on 8 vCPUs (Intel Xeon).", "DD-RSH-CAM relaxation, with a search for lower states, in our DFT code, 11 runs (48 atoms): 294 to 5,382 s each on 8 vCPUs (AMD EPYC, Intel Xeon).", "DD-RSH-CAM band edges of the host in our DFT code, 2 runs (8 atoms): 11 to 13 s each on 16 vCPUs (AMD EPYC).", "DD-RSH-CAM relaxation of the host's own cell in our DFT code (8 atoms): 36 s on 8 vCPUs (Intel Xeon).", "HSE06 single point of a reference in our DFT code, 2 runs (1 to 2 atoms): 20 to 239 s each on 8 vCPUs (AMD EPYC).", "r²SCAN single point, with a search for lower states, in our DFT code, 4 runs (48 atoms): 46 to 160 s each on 8 vCPUs (AMD EPYC, Intel Xeon).", "r²SCAN single point of a reference in our DFT code, 2 runs (1 to 2 atoms): 5 to 28 s each on 8 vCPUs (AMD EPYC)."]}